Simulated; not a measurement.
{"formula": "BaAu3GaAl", "space_group": "Cmcm", "property": "orbital make-up of the electronic states", "method": {"name": "r²SCAN, with Löwdin's projections of the states", "program": "our DFT code", "known_error": "In our tests on 61 crystals, our DFT code and VASP agreed within 0.05 eV on a centre and 1 point on a share nine times in ten, but another choice of orbitals often changes a share by 10 to 60% of itself, and typically moves a centre by 0.1 eV, or by 0.3 for an early metal's d and 0.7 for a metal's p."}, "notes": ["Our DFT code projects the states on free atoms' orbitals, made orthogonal by Löwdin's method, and our own script averages over energy, so counts and shares are approximate.", "A shell's centre is the mean energy of the middle 80% of its filled states, over all its element's atoms, and its marks are the means around their 10% and 90% points. Its count includes its share of the bonds, so a formally empty shell has one too.", "Energies are from the Fermi level, and states are counted down to −12 eV, or −17 for Ba 5p, Ga 4s, Ga 4p and Al 3p. A shell may have gaps between its marks, so its centre is a mean and needn't be a level. Weight in a distant band can pull a mark far out, and the centre too.", "Densities of states are of both spins, and are converged to about 5%, except beside narrow peaks and in dips. Those at the Fermi level are averaged over about 0.1 eV, so beside a steep edge they take in its tail.", "The rest of the states lies in shells that aren't named, such as most elements' outer s, or in no orbital, as between the atoms. Most metals' empty p shells aren't projected on, so their neighbours' counts and shares take in part of that weight.", "The empty d shell of Ba is projected on for the shares, and not for the counts.", "The d shell of Ba is wide enough to take in part of the neighbours' states, so its weight at the Fermi level can be too high.", "These states are calculated without spin–orbit coupling, which would split Au 5d and Ba 5p."], "values": {"filled_shells": {"Ba 5p": {"electrons_per_atom": 6.0, "centre_eV": -14.29, "lower_mark_eV": -14.4, "upper_mark_eV": -14.2}, "Au 5d": {"electrons_per_atom": 9.7, "centre_eV": -4.99, "lower_mark_eV": -6.2, "upper_mark_eV": -4.1}, "Ga 4s": {"electrons_per_atom": 1.5, "centre_eV": -6.58, "lower_mark_eV": -9.2, "upper_mark_eV": -1.5}, "Ga 4p": {"electrons_per_atom": 2.6, "centre_eV": -3.25, "lower_mark_eV": -6.8, "upper_mark_eV": -0.4}, "Al 3p": {"electrons_per_atom": 2.5, "centre_eV": -3.33, "lower_mark_eV": -6.9, "upper_mark_eV": -0.5}}, "states_at_the_fermi_level_per_eV_per_atom": 0.42, "mean_states_per_eV_per_atom_in_ranges_from_the_fermi_level": {"−1.5 to 0 eV": 0.32, "−0.3 to 0 eV": 0.37, "0 to 0.3 eV": 0.43, "0 to 1.5 eV": 0.41}, "shares_at_the_fermi_level_percent": {"Ga 4p": 26, "Ba 5d": 22, "Al 3p": 17, "Au 5d": 8, "Ga 4s": 3, "the rest": 24}, "states_at_the_fermi_level_per_eV_per_atom_of_its_element": {"Ba 5d": 0.54, "Au 5d": 0.068, "Ga 4s": 0.071, "Ga 4p": 0.66, "Al 3p": 0.43}}, "structure": {"cell": {"a": 6.862, "b": 13.23, "c": 6.534}, "sites": [["Ba", "4c", 0, 0.2351, 0.25], ["Au", "4c", 0, 0.7145, 0.25], ["Au", "8e", 0.2195, 0, 0], ["Ga", "4c", 0, 0.9031, 0.25], ["Al", "4c", 0, 0.5276, 0.25]], "relaxed_in": "r²SCAN", "starting_structure": "a calculated one from the Alexandria database"}, "ground_state": {"method": "r²SCAN", "program": "our DFT code", "energy_above_hull_meV_per_atom": 112, "magnetic_order": "none"}, "notes_on_the_results": {"notes": ["Within 1.5 eV of the Fermi level the density of states, per eV and atom and averaged over about 0.1 eV, is highest (0.48) at +1.40 eV. Within 1.5 eV of the Fermi level it is lowest (0.22) at −0.85 eV."]}, "run_times": {"this_property": ["Our DFT code, r²SCAN single point with density of states, 2 runs (12 atoms, 6×6×6 k-mesh, 1,210-point k-mesh for the density of states): 32 to 34 s each on 16 vCPUs (AMD EPYC).", "Of these, the runs added for the analysis of the shells (methods run: r²SCAN) used 8.5 vCPU-minutes.", "Of these, the runs added for the analysis of the Fermi level (methods run: r²SCAN) used 9.1 vCPU-minutes.", "A calculation may also rest on runs that weren't added for it."]}}